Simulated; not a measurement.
{"formula": "C12H32N2O20P4Sn6", "space_group": "P-1", "property": "band gap under pressure", "method": {"name": "r²SCAN+rVV10, from cells of slightly less and more volume with the shape and atoms relaxed, at 0 K", "program": "dft", "known_error": "In our tests of r²SCAN on nine mostly stiff crystals without moments, the gap's dE/d ln V was on average 1.0 eV from the measured one and its dE/dP 7 meV per GPa, though a soft crystal's error per GPa can be many times that."}, "notes": ["The slopes leave out spin–orbit coupling, which can change them.", "The remaining notes are on the crystal's structure and ground state.", "The gap in r²SCAN+rVV10 is typically 20 to 30% too narrow, by our tests."], "structure": {"cell": {"a": 6.712, "b": 10.74, "c": 11.439, "alpha": 88.31, "beta": 80.25, "gamma": 73.39}, "sites": [["N", "2i", 0.0546, 0.2101, 0.3268], ["H", "2i", 0.0291, 0.268, 0.2528], ["H", "2i", 0.051, 0.3772, 0.5725], ["H", "2i", 0.099, 0.8072, 0.5016], ["H", "2i", 0.1738, 0.0107, 0.3555], ["H", "2i", 0.1993, 0.4267, 0.3126], ["H", "2i", 0.2131, 0.0586, 0.2062], ["H", "2i", 0.2206, 0.5422, 0.6206], ["H", "2i", 0.268, 0.76, 0.6087], ["H", "2i", 0.2647, 0.1709, 0.447], ["H", "2i", 0.3053, 0.5785, 0.4725], ["H", "2i", 0.3572, 0.3777, 0.4233], ["H", "2i", 0.3799, 0.1904, 0.2981], ["H", "2i", 0.379, 0.9089, 0.4932], ["H", "2i", 0.4213, 0.0946, 0.5986], ["H", "2i", 0.4239, 0.817, 0.2886], ["H", "2i", 0.4319, 0.2524, 0.8259], ["Sn", "2i", 0.091, 0.695, 0.1762], ["Sn", "2i", 0.3361, 0.5814, 0.8785], ["Sn", "2i", 0.3287, 0.8956, 0.9786], ["C", "2i", 0.0205, 0.427, 0.4892], ["C", "2i", 0.0989, 0.072, 0.2882], ["C", "2i", 0.1327, 0.7445, 0.5772], ["C", "2i", 0.1716, 0.6026, 0.5455], ["C", "2i", 0.2137, 0.3711, 0.3942], ["C", "2i", 0.2453, 0.229, 0.3677], ["P", "2i", 0.1284, 0.9799, 0.7361], ["P", "2i", 0.2047, 0.3415, 0.0388], ["O", "2i", 0.0011, 0.6269, 0.8698], ["O", "2i", 0.0344, 0.0974, 0.8215], ["O", "2i", 0.1727, 0.3104, 0.9143], ["O", "2i", 0.2369, 0.0103, 0.6168], ["O", "2i", 0.2509, 0.7227, 0.0112], ["O", "2i", 0.2653, 0.8681, 0.8006], ["O", "2i", 0.2914, 0.4622, 0.0298], ["O", "2i", 0.3621, 0.2277, 0.0884], ["O", "2i", 0.4203, 0.7887, 0.208], ["O", "2i", 0.4695, 0.8602, 0.4232]], "relaxed_in": "r²SCAN+rVV10", "starting_structure": "a measured one from the Crystallography Open Database"}, "values": {"gap_slope_with_pressure_meV_per_GPa": null, "gap_slope_with_log_volume_eV": null, "least_direct_gap_slope_with_log_volume_eV": 3.58, "hydrostatic_bulk_modulus_GPa": 23.1}, "ground_state": {"method": "r²SCAN+rVV10", "program": "dft", "energy_above_hull_meV_per_atom": 78, "band_gap_eV": 3.89, "band_gap_with_spin_orbit_eV": 3.88, "magnetic_order": "none"}, "notes_on_the_results": {"notes": ["With 2% less and more volume (steps of 0.02 in ln V), and the shape and atoms relaxed, the pressure changes by +0.50 and −0.42 GPa, which is a bulk modulus of 23.1 GPa. Each 1% of volume changes a by 0.33%, b by 0.26% and c by 0.38%, and the angles too.", "The r²SCAN+rVV10 gap changes by −69 meV when squeezed and by +6 meV when stretched. Those make no single slope, as the bottom of the conduction bands moves to another k-point when squeezed. The squeezed side alone gives a dE/d ln V of 3.46 eV and the stretched side 0.32, and neither counts as a result.", "The least direct gap changes by −73 meV when squeezed and by +70 meV when stretched, so its dE/d ln V is 3.58 eV and its dE/dP is −154.6 meV per GPa."]}, "run_times": {"this_property": ["r²SCAN+rVV10 relaxation in a fixed cell, 9 runs (76 atoms, 60 k-points): from 57 s (1 step) to 8.6 min (8 steps) on 16 vCPUs (Intel Xeon), summing to 30 min.", "r²SCAN+rVV10 single point with band energies, 3 runs (76 atoms, 16 k-points): from 34 s to 47 s (both of those: bands at 38 k-points) on 16 vCPUs (Intel Xeon), summing to 1.9 min.", "Together these used 8.4 vCPU-hours."]}}